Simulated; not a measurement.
{"formula": "K3CoO3", "space_group": "P6_3/m", "property": "electric field gradients and quadrupole couplings", "method": {"name": "r²SCAN+U (U = 2.3 eV on Co)", "program": "dft", "known_error": "In our tests on 74 crystals, none a known magnet or with a U, 83 quadrupole couplings lay typically 10% from the measured ones, but small ones can be far off, and in four salts with nearly degenerate d orbitals Fe's Mössbauer splittings were mostly 1.6 to 3 times too large."}, "notes": ["The gradients are for atoms at rest. Vzz is the tensor's principal value of largest size. A coupling is the size of eQVzz/h, for the isotope's tabulated quadrupole moment Q (Stone, IAEA, INDC(NDS)-0833, 2021).", "The gradients are those of the magnetic state, whose order, uneven filling of the orbitals or slight distortion can give a site a gradient or an asymmetry that the structure's symmetry forbids. Where it makes a site's atoms differ, the largest is given. An NQR line leaves out the hyperfine field of that order, which would split it.", "The remaining notes are on the crystal's structure and ground state.", "In our tests on oxides, the gap in r²SCAN with a U missed measured ones by 0.5 eV on average, and was about as often too wide as too narrow.", "r²SCAN+U can choose the wrong magnetic order, or give one to a crystal that really has none."], "caution": "The crystal's structure or ground state is in some doubt; see the notes after the results.", "values": {"sites": {"K": {"Vzz_1e21_V_per_m2": 4.05, "asymmetry": 0.24, "isotope": "39K", "quadrupole_coupling_size_MHz": 5.9, "highest_NQR_line_MHz": 2.98}, "Co": {"Vzz_1e21_V_per_m2": 11.1, "asymmetry": 0.0, "Vzz_axis": "along c", "isotope": "59Co", "quadrupole_coupling_size_MHz": 113, "highest_NQR_line_MHz": 24.2}, "O": {"Vzz_1e21_V_per_m2": -3.19, "asymmetry": 0.43, "isotope": "17O", "quadrupole_coupling_size_MHz": 1.98, "highest_NQR_line_MHz": 0.573}}}, "structure": {"cell": {"a": 7.679, "c": 5.488}, "sites": [["K", "6h", 0.3642, 0.0953, 0.25], ["Co", "2c", "1/3", "2/3", 0.25], ["O", "6h", 0.1189, 0.696, 0.25]], "relaxed_in": "r²SCAN+U (U = 2.3 eV on Co)", "starting_structure": "a calculated one, made by putting other elements into a structure from the Materials Project or the Crystallography Open Database and relaxing it with the learned potential PET-OMat"}, "ground_state": {"method": "r²SCAN+U", "program": "dft", "energy_above_hull_meV_per_atom": 13, "magnetic_order": "ferromagnetic"}, "notes_on_the_results": {"notes": ["By Löwdin's projections, Co's d orbitals hold 7.08 electrons, and dxy + dx²−y² − (dxz + dyz)/2 − dz² is −0.36, with z along the axis of Vzz. These counts move charge from anions to cations, so they compare only between sites with like neighbours, and to about 0.03 electron. A positive imbalance makes Vzz more positive, but uneven p orbitals, which aren't counted, often outweigh it.", "The remaining notes are on the crystal's structure and ground state.", "The crystal lies 13 meV per atom above another structure of this formula, one built by analogy with a form of K₃MnO₃, in space group C2/m.", "The electrons with a U may settle in several states, and this is the lowest that a search found in this cell."]}, "run_times": {"this_property": ["r²SCAN+U single point with electric field gradients (14 atoms, 252 k-points, spin-polarised): 11 s on 16 vCPUs (AMD EPYC).", "r²SCAN+U single point (14 atoms, 252 k-points, spin-polarised): 12 s on 16 vCPUs (AMD EPYC).", "Together these used 6.1 vCPU-minutes."]}}